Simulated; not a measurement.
{"formula": "Fe5Ge3", "space_group": "Cmcm", "property": "Bader charges", "method": {"name": "r²SCAN, with Bader's analysis of the density", "program": "our DFT code", "known_error": "In our tests on over 100 crystals, our DFT code's and VASP's mean charges of an element differed by 0.01 e in the median, and by about 0.3 e at most, in perchlorates, where our DFT code's match a calculation with all the electrons."}, "notes": ["Sites are numbered by element in the order of the structure's list, and are given only where an element's atoms differ by 0.05 e or more.", "A Bader charge is not an oxidation state: in a salt it's usually smaller, and in an alloy it also counts how the atoms share the space.", "Our own script averages the atoms' charges, and gives any maximum of the density on a bond between two like atoms of a non-metal or metalloid to those atoms.", "Electrons between the atoms, as in an electride, count as an atom's unless the density has a maximum there.", "The remaining notes are on the crystal's structure and ground state.", "r²SCAN puts the magnetic metals Cr, Fe and Co too low in energy beside many of their compounds, so one that has been made can seem unstable, most of all where that element is among its competing phases.", "r²SCAN can give a metal moments that are too large, or that the real one lacks, and can choose the wrong order."], "caution": "The crystal's structure or ground state is in some doubt; see the notes after the results.", "structure": {"cell": {"a": 11.969, "b": 7.127, "c": 4.799}, "sites": [["Fe", "4c", 0, 0.2392, 0.25], ["Fe", "8e", 0.3293, 0, 0], ["Fe", "8g", 0.1004, 0.8966, 0.25], ["Ge", "4c", 0, 0.5973, 0.25], ["Ge", "8g", 0.1979, 0.2016, 0.25]], "relaxed_in": "r²SCAN", "starting_structure": "a guess, made by putting other elements into another crystal's structure, and relaxing or resizing it with learned potentials"}, "values": {"mean_charges_e": {"Fe": 0.24, "Ge": -0.4}, "charges_of_unlike_sites_e": {"Fe1": 0.27, "Fe2": 0.13, "Fe3": 0.34}, "mean_basin_volumes_Å3": {"Fe": 11.5, "Ge": 15.0}}, "ground_state": {"method": "r²SCAN", "program": "our DFT code", "energy_above_hull_meV_per_atom": 120, "magnetic_order": "antiferromagnetic", "kind_of_order_is_decided_in_this_method": false}, "notes_on_the_results": {"notes": ["The remaining notes are on the crystal's structure and ground state.", "The crystal's relaxation began in space group P6_3/mcm with 16 atoms in the primitive cell, and didn't keep that symmetry.", "Another structure of this formula, one built by analogy with a form of Ni₅Ge₃, in space group C2/c, lies 60 meV per atom below the crystal.", "The magnetic order is undecided, since the lowest states are too close to rank with confidence.", "Against the structure on which the magnetic orders were first compared, the lowest one's relaxation strains the crystal by up to 2.0% and shifts atoms by up to 0.22 Å."]}, "run_times": {"this_property": ["Our DFT code, r²SCAN single point with Bader charges (32 atoms, 210 k-points, spin-polarised): 83 s on 16 vCPUs (AMD EPYC)."]}}